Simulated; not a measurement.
{"formula": "Nb8Ge", "space_group": "Fmmm", "property": "plasma frequency and Fermi velocity", "method": {"name": "r²SCAN", "program": "The DFT code and BoltzTraP2 26.3.1", "known_error": "In our tests on 28 metals, its plasma frequencies missed the measured ones by 13% in the median and were mostly too high, most of all in the magnets Fe and FeSn, at 1.7 and 2.6 times the measured."}, "notes": ["BoltzTraP2 interpolated the bands from 1632 irreducible k-points. The sums over the Fermi surface are at 300 K, without spin–orbit coupling. The plasma frequency is Drude's, unscreened. All electrons are taken to have one mean free path λ, which isn't calculated. Correlations that make electrons heavier are left out."], "values": {"plasma_frequency_eV": 3.49, "rms_fermi_velocity_1e5_m_per_s": 3.23, "resistivity_times_mean_free_path_1e-16_ohm_m2": 14.0, "lowest_plasma_frequency_eV": 2.82, "highest_plasma_frequency_eV": 3.88, "resistivity_times_mean_free_path_along_best_axis_1e-16_ohm_m2": 11.6, "resistivity_times_mean_free_path_along_worst_axis_1e-16_ohm_m2": 19.6}, "structure": {"cell": {"a": 4.63, "b": 9.849, "c": 13.966}, "sites": [["Nb", "8h", 0, 0.3302, 0], ["Nb", "8i", 0, 0, 0.3376], ["Nb", "16m", 0, 0.1649, 0.1651], ["Ge", "4a", 0, 0, 0]], "relaxed_in": "r²SCAN", "starting_structure": "a calculated one from the Alexandria database"}, "ground_state": {"method": "r²SCAN", "program": "dft", "energy_above_hull_meV_per_atom": 95, "magnetic_order": "none"}, "notes_on_the_results": {"notes": ["The plasma frequency is 3.88 eV along a, 3.66 along b and 2.82 along c, with a root mean square of 3.49. On their own k-mesh, these sums have 0.79 states per eV and atom at the Fermi level.", "The resistivity times λ is 11.6 × 10⁻¹⁶ Ω m² along a, 13.1 along b and 19.6 along c, with a harmonic mean of 14.0."]}, "run_times": {"this_property": ["r²SCAN single point with band energies (9 atoms, 324 k-points, bands at 90 k-points): 26 s on 4 vCPUs (AMD EPYC).", "r²SCAN single point with band energies, 6 runs (9 atoms, 324 k-points): from 10 s (bands at 240 k-points) to 34 s (bands at 1,632 k-points) on 16 vCPUs (AMD EPYC), summing to 94 s.", "BoltzTraP2, band interpolation and Boltzmann transport, 4 runs (9 atoms, 7 bands): from 3 s (90 irreducible k-points) to 16 s (1,632 irreducible k-points) on 4 vCPUs (AMD EPYC), summing to 28 s.", "Together these used 29 vCPU-minutes."]}}